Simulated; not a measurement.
{"formula": "Mn3Sb4(N2H4)2(OH)2S8", "space_group": "P-1", "property": "surface energy and band edges", "of": {"face": "(1 0 0)", "termination": "SbH2S, with H at 0.25 Å beneath it as cut"}, "method": {"name": "r²SCAN+rVV10 on a slab, with HSE06 for the band edges that are marked so", "program": "dft", "known_error": "Magnets with a gap are untested, and on ten faces of other crystals ionisation energies were on average 0.8 eV too low in r²SCAN and 0.4 eV off in HSE06, and up to 1.7 and 1.1 too low."}, "notes": ["The slab was started in the crystal's magnetic order, and no other was tried at the face.", "Layers, chains or molecules can stay where the learned potential left them, with forces under the limit, so the outer atoms' moves are unsure.", "The moments are sizes, for each element's outermost atoms, however deep those lie. Each is within a sphere whose radius is about 0.4 of its atom's shortest bond, so a change in that bond at the face changes the value by that alone.", "The cut breaks only long contacts, 2.6 H–S (2.35 Å) per nm², for the two new faces together.", "The slab's atoms weren't shaken in DFT, so any distortion that orders the orbitals at the face may have been missed. In our tests with a U on six faces whose ions have a choice of orbitals, shaking lowered two surface energies, by 12 and 23%.", "The slab is bare and stoichiometric. A learned potential (PET-OMat) chose its cut and starting positions, from which r²SCAN+rVV10 relaxed it, with its middle held. A reconstruction may have been missed.", "The values leave out spin–orbit coupling.", "The remaining notes are on the crystal's structure and ground state.", "Without a U, the gap in r²SCAN+rVV10 of a compound with moments on an open d shell can be several times too narrow.", "r²SCAN+rVV10 can choose the wrong magnetic order, or give one to a crystal that really has none."], "values": {"surface_energy_J_per_m2": 0.24, "ionisation_energy_eV": 4.43, "electron_affinity_eV": 3.29, "ionisation_energy_hse06_eV": 5.22, "electron_affinity_hse06_eV": 3.09, "gap_at_face_eV": 1.14, "tensile_surface_stress_averaged_over_directions_N_per_m": 0.1, "outer_atoms_move_out_from_slab_middle_A": {"Sb": 0.03, "S": -0.05, "H": {"least": -0.14, "greatest": -0.01}}, "moment_within_spheres_of_topmost_atoms_μB": {"Mn": 4.12}, "their_moment_within_spheres_in_the_crystal_μB": {"Mn": 4.08}}, "structure": {"cell": {"a": 6.058, "b": 6.287, "c": 12.287, "alpha": 80.98, "beta": 90.21, "gamma": 82.8}, "sites": [["Mn", "1a", 0, 0, 0], ["Mn", "2i", 0.0584, 0.4711, 0.1297], ["Sb", "2i", 0.1604, 0.2267, 0.4603], ["Sb", "2i", 0.3616, 0.7349, 0.3012], ["O", "2i", 0.1343, 0.2992, 0.9957], ["N", "2i", 0.1995, 0.9309, 0.8525], ["N", "2i", 0.2423, 0.7044, 0.8408], ["H", "2i", 0.1139, 0.0085, 0.7827], ["H", "2i", 0.3142, 0.6947, 0.7661], ["H", "2i", 0.2916, 0.2787, 0.9777], ["H", "2i", 0.3476, 0.9939, 0.8523], ["H", "2i", 0.3606, 0.6325, 0.899], ["S", "2i", 0.0094, 0.3798, 0.6865], ["S", "2i", 0.2325, 0.8236, 0.5526], ["S", "2i", 0.2702, 0.1354, 0.2717], ["S", "2i", 0.3565, 0.7327, 0.1016]], "relaxed_in": "r²SCAN+rVV10", "starting_structure": "a calculated one from the Materials Cloud three-dimensional crystals database, as copied in the data set Massive Atomic Diversity", "slab": {"atoms": 186, "thickness_A": 18.0, "surface_cell": {"a": 6.29, "b": 24.39, "gamma": 95.7}}}, "ground_state": {"method": "r²SCAN+rVV10", "program": "dft", "energy_above_hull_meV_per_atom": 72, "magnetic_order": "antiferromagnetic"}, "run_times": {"this_property": ["The learned potential PET-OMat, first guess at the structure, which DFT may not use (62 atoms): 18 s on 4 vCPUs (AMD EPYC).", "The learned potential PET-OMat, screening and relaxations of candidate slabs, 5 runs: from 9 s (at most 96 atoms) to 26 min (at most 200 atoms, 11 faces) on 16 vCPUs, summing to 41 min.", "r²SCAN+rVV10 relaxation in a fixed cell, 6 runs (spin-polarised, cell with vacuum): from 53 s (62 atoms, 6 k-points, 8 steps) to 9.6 min (186 atoms, 4 k-points, 10 steps) on 16 vCPUs, summing to 26 min.", "r²SCAN+rVV10 single point, 12 runs (spin-polarised): from 16 s (62 atoms, 2 k-points, cell with vacuum) to 2.8 min (186 atoms, 4 k-points, cell with vacuum) on 16 vCPUs, summing to 13 min.", "r²SCAN+rVV10 single point with band energies, 4 runs (spin-polarised): from 20 s (62 atoms, 12 k-points, bands at 1 k-point) to 12 min (186 atoms, 4 k-points, bands at 14 k-points, cell with vacuum) on 16 vCPUs, summing to 20 min.", "HSE06 single point with band energies (62 atoms, 8 k-points, bands at 2 k-points, spin-polarised): 2.6 min on 32 vCPUs (Intel Xeon).", "HSE06 single point, 3 runs (spin-polarised, cell with vacuum): from 83 s (62 atoms, 2 k-points) to 4.1 min (124 atoms, 2 k-points) on 16 vCPUs (AMD EPYC), summing to 7.7 min.", "Together these used 30 vCPU-hours.", "These runs were for 3 cuts of its faces together."]}}